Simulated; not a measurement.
{"material": "I4/mmm In(001) on Fm-3m HgPo(100)", "family": "joints between two conductors", "design": {"substrate": "HgPo", "film": "In", "fit": 1}, "method": "One abrupt interface between two stoichiometric slabs in vacuum, at 0 K, with the film strained to the substrate. Indices are on the axes of each space group's standard setting. Each crystal was relaxed beforehand in r²SCAN+rVV10 in VASP. The learned potential PET-MAD ranked its faces and endings, and with D3 chose the arrangement, and but for magnetic metals and some other magnets set the film's thinning and inner displacements and each slab's far face, which DFT holds as they are. r²SCAN+rVV10 in our DFT code (PAW, 480 eV, dipole correction) relaxed up to 6 Å on each side of the interface, and the same atoms of each slab alone, for up to three pairs of endings. The values are those of the pair with the highest work of separation less the cost of its two cuts, which is the potential's less what the bare slabs gain in DFT.", "check_against_measurements": {"summary": "The works were compared with published values for 30 pairs. The 6 pairs of solid elements, whose values rest on estimated surface energies, were 0.27 J/m² off (root mean square), but the 24 of a metal on a carbide, nitride or boride, mostly measured as liquid drops and then raised by 28% (the median by which the solid metals' calculated surface energies exceed their liquids' measured surface tensions), were 1.3 J/m² too high on average, and their differences hardly beat predicting none (1.15 against 1.26 J/m²). The work functions of 41 faces, nearly all of elements, were 0.31 eV off, and 0.11 eV too low on average. Works between other compounds, and the distance, are unchecked. About a fifth of the library was added after this comparison: most of its magnets, ordered alloys and semimetals, every crystal of over 24 atoms, and those with Pr, Nd or a noble gas.", "properties": {"work of separation": {"bar": "missed, with an error in a change of 1.18 J/m², against a bar of 0.45 and 1.44 for predicting no change", "least_change_taken_as_resolved": "1.45 J/m²"}, "contact potential": {"bar": "missed, with an error in a change of 0.41 eV, against a bar of 0.30 and 0.82 for predicting no change", "least_change_taken_as_resolved": "0.45 eV"}}}, "warnings": ["Nothing tests how far the two crystals would react in time, or whether this interface could be grown. Other faces, endings or oxygen contents can give very different values."], "caution": "Some of these results are doubtful; see the notes after them.", "substrate": {"formula": "HgPo", "space_group": "Fm-3m", "face": "(100)", "cells_in_the_ending": 1, "outer_planes_before_relaxing": "HgPo, HgPo at 3.1 Å", "on_the_relaxed_bare_face": "each element's outermost atom lies at a depth of 0.0 Å for Po and 0.1 Å for Hg", "bare_work_function_eV": 4.74}, "film": {"formula": "In", "space_group": "I4/mmm", "face": "(001)", "cells_in_the_ending": 1, "outer_planes_before_relaxing": "In, In at 2.4 Å", "note": "The lattice lengths are the unstrained crystal's, and the bare levels the strained film's.", "bare_work_function_eV": 3.95}, "fit": "9 cells of In(001) on 5 of HgPo(100), with [010] along [01-3], in 96.8 Å² and 85 atoms; the film is strained by −0.8% and −0.8% in the plane and +2.2% along its normal", "values": {"work_of_separation_J_per_m2": 0.89, "shortest_distance_across_A": 3.05, "contact_potential_eV": -0.78}, "standard_errors": {}, "definitions": {"work_of_separation_J_per_m2": "The energy to part the interface into two relaxed slabs, with the film still strained.", "shortest_distance_across_A": "The shortest distance between an atom of the substrate and one of the film.", "contact_potential_eV": "The film's work function less the substrate's, on the bare faces that join."}, "search": ["the learned potential PET-MAD, with D3's dispersion, relaxed 32 placings, and has a work of separation of 0.87 J/m² for this one", "HgPo ends, before relaxing and in one cell of its face, in HgPo, HgPo at 3.1 Å"], "other_endings": [], "bonding": "shortest distance across 3.05 Å (In–Po, the film's atom first); contacts within 1.17 times their covalent radii and 0.7 Å of both atoms' shortest: In–Po 5.2 per nm² at 3.05–3.18 Å, In–Hg 4.1 per nm² at 3.07–3.18 Å", "structure": {"cell_A": [[4.4, 8.8, 0.0], [-8.8, 4.4, 0.0], [0.0, 0.0, 35.84]], "symbols": "Hg Po Hg Po Hg Po Hg Po Hg Po Hg Po Hg Po Hg Po Hg Po Hg Po Hg Po Hg Po Hg Po Hg Po Hg Po Hg Po Hg Po Hg Po Hg Po Hg Po In In In In In In In In In In In In In In In In In In In In In In In In In In In In In In In In In In In In In In In In In In In In In", "substrate_atoms": 40, "positions_from_the_learned_potential_A": [[-2.2, 6.59, 7.05], [-4.41, 4.4, 6.99], [-4.38, 4.4, 10.17], [-2.18, 6.6, 10.23], [-2.18, 6.59, 13.31], [-4.38, 4.4, 13.44], [-4.38, 4.36, 16.43], [-2.19, 6.55, 16.65], [-2.2, 10.99, 7.05], [-4.41, 8.8, 6.99], [-4.38, 8.8, 10.17], [-2.18, 11.0, 10.23], [-2.18, 10.99, 13.29], [-4.38, 8.79, 13.45], [-4.4, 8.83, 16.42], [-2.18, 11.01, 16.62], [-6.6, 6.59, 7.05], [4.39, 8.8, 6.99], [-8.78, 4.4, 10.17], [-6.58, 6.6, 10.23], [-6.58, 6.58, 13.31], [-4.39, 13.19, 13.44], [-8.74, 4.39, 16.41], [-6.61, 6.66, 16.65], [2.2, 6.59, 7.05], [-0.01, 4.4, 6.99], [0.02, 4.4, 10.17], [2.22, 6.6, 10.23], [2.22, 6.59, 13.3], [0.03, 4.39, 13.32], [-0.01, 4.41, 16.31], [2.16, 6.58, 16.67], [-2.2, 2.19, 7.05], [-0.01, 8.8, 6.99], [0.02, 8.8, 10.17], [-2.18, 2.2, 10.23], [-2.19, 2.19, 13.31], [0.02, 8.79, 13.46], [-0.01, 8.78, 16.43], [-2.12, 2.21, 16.64], [-5.33, 5.22, 28.85], [-3.13, 5.95, 26.46], [-5.33, 5.22, 24.09], [-3.22, 5.97, 21.69], [-5.23, 5.19, 19.26], [-3.86, 8.15, 28.85], [-1.66, 8.88, 26.46], [-3.86, 8.16, 24.09], [-1.73, 8.84, 21.66], [-3.98, 8.2, 19.27], [-2.4, 11.09, 28.85], [-4.6, 3.02, 26.46], [-2.39, 11.09, 24.09], [-4.54, 2.95, 21.7], [-2.36, 11.12, 19.59], [-2.4, 3.75, 28.85], [-0.2, 4.48, 26.46], [-2.39, 3.76, 24.09], [-0.27, 4.45, 21.79], [-2.41, 3.68, 19.37], [-0.93, 6.69, 28.85], [1.27, 7.42, 26.46], [-0.93, 6.69, 24.09], [1.26, 7.44, 21.72], [-1.0, 6.59, 19.47], [0.54, 9.62, 28.85], [-1.66, 1.55, 26.46], [0.54, 9.62, 24.09], [-1.67, 1.49, 21.67], [0.54, 9.45, 19.28], [0.54, 2.29, 28.85], [-6.06, 7.42, 26.46], [0.54, 2.29, 24.09], [-6.06, 7.45, 21.69], [0.56, 2.4, 19.33], [2.0, 5.22, 28.85], [-4.6, 10.35, 26.46], [2.01, 5.22, 24.09], [-4.64, 10.43, 21.66], [1.9, 5.28, 19.45], [3.47, 8.15, 28.85], [-7.53, 4.48, 26.46], [3.47, 8.16, 24.09], [-7.47, 4.58, 21.66], [3.57, 8.27, 19.25]], "relaxed_positions_A": [[-2.2, 6.59, 7.05], [-4.41, 4.4, 6.99], [-4.38, 4.4, 10.17], [-2.18, 6.6, 10.23], [-2.18, 6.61, 13.25], [-4.39, 4.42, 13.3], [-4.37, 4.39, 16.28], [-2.18, 6.58, 16.51], [-2.2, 10.99, 7.05], [-4.41, 8.8, 6.99], [-4.38, 8.8, 10.17], [-2.18, 11.0, 10.23], [-2.19, 11.0, 13.24], [-4.39, 8.8, 13.32], [-4.39, 8.83, 16.3], [-2.18, 11.02, 16.44], [-6.6, 6.59, 7.05], [4.39, 8.8, 6.99], [-8.78, 4.4, 10.17], [-6.58, 6.6, 10.23], [-6.59, 6.6, 13.26], [-4.4, 13.21, 13.3], [-8.76, 4.41, 16.27], [-6.61, 6.63, 16.58], [2.2, 6.59, 7.05], [-0.01, 4.4, 6.99], [0.02, 4.4, 10.17], [2.22, 6.6, 10.23], [2.22, 6.6, 13.26], [0.02, 4.4, 13.22], [-0.01, 4.41, 16.19], [2.19, 6.59, 16.56], [-2.2, 2.19, 7.05], [-0.01, 8.8, 6.99], [0.02, 8.8, 10.17], [-2.18, 2.2, 10.23], [-2.19, 2.21, 13.26], [0.03, 8.8, 13.32], [-0.0, 8.79, 16.3], [-2.16, 2.22, 16.54], [-5.34, 5.22, 29.26], [-3.14, 5.95, 26.87], [-5.34, 5.23, 24.5], [-3.2, 5.95, 21.91], [-5.18, 5.2, 19.25], [-3.88, 8.15, 29.26], [-1.68, 8.89, 26.87], [-3.87, 8.16, 24.5], [-1.71, 8.86, 21.87], [-3.98, 8.22, 19.27], [-2.41, 11.09, 29.26], [-4.61, 3.02, 26.87], [-2.41, 11.09, 24.5], [-4.56, 2.98, 21.91], [-2.36, 11.14, 19.49], [-2.41, 3.76, 29.26], [-0.21, 4.49, 26.87], [-2.41, 3.76, 24.5], [-0.24, 4.47, 22.05], [-2.36, 3.62, 19.36], [-0.94, 6.69, 29.26], [1.26, 7.42, 26.87], [-0.94, 6.69, 24.5], [1.24, 7.45, 21.92], [-1.07, 6.56, 19.42], [0.52, 9.62, 29.26], [-1.68, 1.55, 26.87], [0.53, 9.63, 24.5], [-1.65, 1.51, 21.88], [0.51, 9.45, 19.27], [0.52, 2.29, 29.26], [-6.08, 7.42, 26.87], [0.53, 2.29, 24.5], [-6.06, 7.48, 21.88], [0.62, 2.4, 19.33], [1.99, 5.22, 29.26], [-4.61, 10.35, 26.87], [1.99, 5.23, 24.5], [-4.62, 10.43, 21.86], [1.86, 5.34, 19.42], [3.46, 8.15, 29.26], [-7.54, 4.49, 26.87], [3.46, 8.16, 24.5], [-7.48, 4.55, 21.88], [3.54, 8.28, 19.24]], "largest_force_eV_per_A": 0.027}, "notes_on_the_results": {"warnings": ["The calculated cell of In differs in shape from its measured one by over 5%, so the fit and the strains may not be the real crystal's."]}, "run_times": ["structure search with the learned potential PET-MAD and D3 (85 atoms): 66 s on 16 vCPUs (Intel Xeon).", "r²SCAN+rVV10 relaxation of a slab in our DFT code, 2 runs (40 to 85 atoms): 235 to 903 s each on 16 vCPUs (Intel Xeon).", "r²SCAN+rVV10 single point of a slab in our DFT code, 2 runs (40 to 85 atoms): 330 to 1,719 s each on 16 vCPUs (Intel Xeon).", "r²SCAN+rVV10 relaxation of a slab in our DFT code (45 atoms): 84 s on 16 vCPUs (Intel Xeon).", "r²SCAN+rVV10 single point of a slab in our DFT code (45 atoms): 41 s on 16 vCPUs (Intel Xeon)."]}